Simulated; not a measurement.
{"formula": "Tl2CS3", "space_group": "C2/c", "property": "Bader charges", "method": {"name": "r²SCAN+rVV10, with Bader's analysis of the density", "program": "our DFT code", "known_error": "In our tests on over 100 crystals, our DFT code's and VASP's mean charges of an element differed by 0.01 e in the median, and by about 0.3 e at most, in perchlorates, where our DFT code's match a calculation with all the electrons."}, "notes": ["Sites are numbered by element in the order of the structure's list, and are given only where an element's atoms differ by 0.05 e or more.", "A Bader charge is not an oxidation state: in a salt it's usually smaller, and in an alloy it also counts how the atoms share the space.", "Our own script averages the atoms' charges, and gives any maximum of the density on a bond between two like atoms of a non-metal or metalloid to those atoms.", "The values leave out spin–orbit coupling.", "The remaining notes are on the crystal's structure and ground state.", "The gap in r²SCAN+rVV10 is typically 20 to 30% too narrow, by our tests."], "structure": {"cell": {"a": 11.365, "b": 6.227, "c": 9.114, "beta": 118.24}, "sites": [["Tl", "8f", 0.1614, 0.1761, 0.13], ["C", "4e", 0, 0.5456, 0.25], ["S", "4e", 0, 0.8219, 0.25], ["S", "8f", 0.1127, 0.4064, 0.4213]], "relaxed_in": "r²SCAN+rVV10", "starting_structure": "a calculated one from the Materials Project"}, "values": {"mean_charges_e": {"Tl": 0.62, "C": -0.59, "S": -0.22}, "charges_of_unlike_sites_e": {"S1": -0.25, "S2": -0.2}, "mean_basin_volumes_Å3": {"Tl": 28.5, "C": 10.1, "S": 25.0}}, "ground_state": {"method": "r²SCAN+rVV10", "program": "our DFT code", "energy_above_hull_meV_per_atom": 90, "magnetic_order": "none"}, "run_times": {"this_property": ["Our DFT code, r²SCAN+rVV10 single point with Bader charges (12 atoms, 144 k-points): 9 s on 16 vCPUs (AMD EPYC)."]}}